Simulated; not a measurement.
{"formula": "NaCoO2", "space_group": "R-3m", "property": "large polarons", "method": {"name": "r²SCAN+U (U = 2.3 eV on Co), by Fröhlich's model and Feynman's solution of it, from the band masses, the Born charges and the vibrations at Γ", "program": "dft", "known_error": "In our tests on six simple semiconductors and halides, the electrons' coupling lay within 20% of the value that follows from measurements in five (listed by Devreese, arXiv:cond-mat/0004497) and was half of it in CuCl (whose measured phonon we took from memory), and holes, edges of d or f bands and compounds of Pb, Bi or Po weren't tested."}, "notes": ["Masses are in electron masses, at the polar phonons' energy from each band edge, and α is the Fröhlich coupling. The model leaves out short-range forces, which can trap a carrier whatever its α.", "Here k is in the reciprocal vectors of the cell that is given.", "The remaining notes are on the crystal's structure and ground state.", "In a compound of low-spin Fe, Co or Ni without moments, the gap in r²SCAN+U can be too wide as well as too narrow."], "caution": "Some of these results are doubtful; see the notes after them.", "structure": {"cell": {"a": 2.88, "c": 15.543}, "sites": [["Na", "3a", 0, 0, 0], ["Co", "3b", 0, 0, 0.5], ["O", "6c", 0, 0, 0.2305]], "relaxed_in": "r²SCAN+U (U = 2.3 eV on Co)", "starting_structure": "a calculated one from the Materials Project"}, "values": {"electron_frohlich_coupling": 1.3, "electron_polaron_binding_meV": 93, "electron_polaron_mass_m_e": 1.6, "hole_frohlich_coupling": 2.07, "hole_polaron_binding_meV": 150, "hole_polaron_mass_m_e": 4.9, "mean_longitudinal_polar_phonon_meV": 70}, "ground_state": {"method": "r²SCAN+U", "program": "dft", "energy_above_hull_meV_per_atom": 0, "magnetic_order": "none"}, "notes_on_the_results": {"notes": ["ε∞ is 4.88 and ε₀ is 7.82, and 1/ε∞ − 1/ε₀, as a mean over directions, is 0.0792. The longitudinal polar modes that screen most lie between 42 and 84 meV.", "Electrons, at a point near k = (0.27, 0, 1.01): the conductivity mass is 1.3, and α uses ⟨√m⟩² = 1.3. Summed over the polar modes, α is 1.30, and with a mean phonon of 70 meV the length √(ħ/2mω) is 6.4 Å. The polaron is bound by 92.6 meV, and its mass is 1.6.", "Holes, at a point near k = (0.14, 0.02, 1.33): the conductivity mass is 3.0, and α uses ⟨√m⟩² = 3.4. Summed over the polar modes, α is 2.07, and with a mean phonon of 70 meV the length √(ħ/2mω) is 4.0 Å. The polaron is bound by 150 meV, and its mass is 4.9. With the band's anisotropy, the coupling is taken to add to the polaron's mass as α = 2.42 would in a round band. By direction and band, the masses run from about 1.6 to 7.7 or more, so one mass stands for them only roughly. So heavy a carrier, with so short a length, may really be a small polaron, which this model doesn't describe."]}, "run_times": {"this_property": ["r²SCAN+U DFPT Γ-point phonons, permittivity and Born charges with their ground state (4 atoms, 400 k-points, further k-points of its own for the field's response): 18 s on 4 vCPUs (AMD EPYC).", "r²SCAN+U single point with band energies, 4 runs (4 atoms, 1,323 k-points): from 4 s (bands at 1 k-point) to 6 s (bands at 393 k-points) on 4 vCPUs (AMD EPYC), summing to 21 s.", "Together these used 2.6 vCPU-minutes."]}}